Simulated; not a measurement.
{"material": "amorphous Fe₅₂Co₂₈Zr₂₀", "nominal_atomic_percent": {"Co": 28.0, "Fe": 52.0, "Zr": 20.0}, "how_its_cells_were_made": "The learned potential PET-OMat-S 1.0 cooled 4 melts of about 100 atoms (starting temperature 1600 to 1800 K) at 13 to 14 K/ps, with its pressure corrected to DFT's, to 45% of their starting temperature, and then to 300 K in a few ps. VASP, in r²SCAN at one k-point, with collinear spin from a ferromagnetic start, then relaxed each glass's atoms and volume at 0 K. So fast a quench leaves more disorder than a real glass has, and the composition may really crystallise or unmix.", "cell": "Number 1 of 4. One cell's values scatter about the glass's.", "atoms_in_the_cell": {"Co": 28, "Fe": 52, "Zr": 20}, "structure": {"method": "A learned potential's quench, relaxed in r²SCAN by VASP.", "cubic_cell_side_angstrom": 11.111, "positions_angstrom": {"Co": [[2.88, 9.18, 7.7], [2.76, 5.57, 8.7], [10.74, 0.6, 7.19], [4.61, 1.19, 10.63], [8.82, 6.9, 10.21], [2.74, 0.39, 4.57], [6.42, 7.09, 6.98], [4.07, 5.34, 3.34], [0.8, 2.17, 5.35], [7.6, 2.72, 6.87], [3.19, 2.31, 6.56], [1.12, 9.84, 0.68], [0.4, 3.32, 3.04], [4.77, 8.2, 10.54], [5.92, 6.15, 4.97], [1.49, 4.3, 7.23], [8.19, 8.93, 3.31], [8.97, 1.35, 1.39], [7.85, 2.95, 9.12], [3.8, 6.51, 1.34], [3.29, 0.49, 8.5], [7.22, 5.18, 10.37], [7.84, 9.25, 10.27], [4.33, 7.1, 8.25], [5.82, 10.0, 2.63], [1.91, 4.98, 2.26], [5.07, 7.51, 3.28], [9.89, 3.94, 4.62]], "Fe": [[5.27, 0.72, 4.21], [4.26, 10.77, 6.27], [7.74, 0.18, 3.7], [0.22, 0.93, 1.03], [8.11, 3.23, 0.35], [5.84, 3.24, 10.55], [9.53, 4.53, 9.92], [10.58, 6.03, 5.56], [0.16, 10.85, 4.88], [1.81, 0.14, 6.69], [5.93, 4.04, 3.75], [2.05, 9.26, 5.44], [1.44, 9.64, 2.98], [4.14, 3.83, 1.2], [3.9, 9.53, 3.94], [5.43, 2.72, 5.74], [1.87, 2.92, 1.01], [6.58, 7.18, 9.34], [3.65, 8.82, 1.51], [10.54, 3.62, 0.97], [2.02, 7.01, 6.87], [8.56, 3.73, 2.67], [2.28, 5.23, 11.07], [4.17, 7.99, 6.05], [0.79, 3.91, 9.7], [7.78, 4.71, 5.69], [9.68, 10.55, 11.02], [9.2, 1.35, 5.76], [9.84, 1.66, 3.51], [1.28, 2.05, 8.1], [7.34, 0.91, 10.51], [10.33, 8.57, 9.79], [6.32, 4.87, 1.48], [1.32, 4.55, 4.92], [1.12, 1.09, 3.14], [8.58, 7.37, 5.93], [1.44, 7.4, 1.5], [10.55, 8.24, 4.12], [5.63, 10.3, 0.28], [8.44, 8.22, 8.11], [10.8, 5.7, 2.86], [3.36, 10.18, 10.38], [8.79, 5.55, 1.07], [1.97, 1.24, 10.47], [8.4, 5.69, 7.99], [7.53, 2.45, 4.45], [11.08, 5.93, 0.19], [4.74, 5.69, 10.45], [6.83, 0.48, 6.05], [10.09, 10.5, 2.7], [7.81, 10.33, 1.36], [9.01, 10.04, 5.35]], "Zr": [[10.13, 3.5, 7.21], [0.85, 10.51, 9.19], [10.93, 8.85, 6.84], [8.55, 10.96, 8.18], [6.6, 7.68, 1.11], [8.16, 6.34, 3.56], [3.35, 0.4, 1.76], [5.6, 9.58, 8.42], [2.15, 7.76, 10.02], [2.17, 7.08, 3.98], [9.94, 8.17, 1.37], [3.82, 5.03, 6.04], [10.97, 6.25, 8.44], [5.63, 1.52, 8.23], [6.27, 1.86, 1.87], [3.4, 3.25, 9.39], [5.95, 4.7, 8.05], [6.42, 9.11, 5.18], [3.24, 2.86, 3.75], [10.16, 1.86, 9.92]]}}, "density": {"method": "The volume that VASP's r²SCAN gave after the learned potential's quench.", "known_error": "Against 31 measured amorphous metals it was 3% high on average, and its root-mean-square error in a change was 9%.", "g_per_cm3": 7.72}}